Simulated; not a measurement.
{"formula": "Hf3Pd2Zn3", "space_group": "P-62m", "property": "plasma frequency and Fermi velocity", "method": {"name": "r²SCAN", "program": "The DFT code and BoltzTraP2 26.3.1", "known_error": "In our tests on 28 metals, its plasma frequencies missed the measured ones by 13% in the median and were mostly too high, most of all in the magnets Fe and FeSn, at 1.7 and 2.6 times the measured."}, "notes": ["BoltzTraP2 interpolated the bands from 336 irreducible k-points. The sums over the Fermi surface are at 300 K, without spin–orbit coupling. The plasma frequency is Drude's, unscreened. All electrons are taken to have one mean free path λ, which isn't calculated. Correlations that make electrons heavier are left out."], "structure": {"cell": {"a": 6.902, "c": 3.452}, "sites": [["Hf", "3f", 0.4035, 0, 0], ["Pd", "2d", "1/3", "2/3", 0.5], ["Zn", "3g", 0.7734, 0, 0.5]], "relaxed_in": "r²SCAN", "starting_structure": "a calculated one from the Alexandria database"}, "values": {"plasma_frequency_eV": 4.01, "rms_fermi_velocity_1e5_m_per_s": 3.89, "resistivity_times_mean_free_path_1e-16_ohm_m2": 12.6, "lowest_plasma_frequency_eV": 3.08, "highest_plasma_frequency_eV": 5.4, "resistivity_times_mean_free_path_along_best_axis_1e-16_ohm_m2": 7.06, "resistivity_times_mean_free_path_along_worst_axis_1e-16_ohm_m2": 20.6}, "ground_state": {"method": "r²SCAN", "program": "dft", "energy_above_hull_meV_per_atom": 107, "magnetic_order": "none"}, "notes_on_the_results": {"notes": ["The plasma frequency is 3.08 eV in the ab plane and 5.40 along c, with a root mean square of 4.01. On their own k-mesh, these sums have 0.72 states per eV and atom at the Fermi level.", "The resistivity times λ is 20.6 × 10⁻¹⁶ Ω m² in the ab plane and 7.06 along c, with a harmonic mean of 12.6."]}, "run_times": {"this_property": ["r²SCAN single point with band energies, 2 runs (8 atoms, 432 k-points): 44 s (bands at 64 k-points) and 1.9 min (bands at 140 k-points) on 4 vCPUs (Intel Xeon).", "r²SCAN single point with band energies, 3 runs (8 atoms, 432 k-points): from 21 s (bands at 336 k-points) to 52 s (bands at 320 k-points) on 16 vCPUs (Intel Xeon), summing to 2.0 min.", "BoltzTraP2, band interpolation and Boltzmann transport, 3 runs (8 atoms, 6 bands): from 4 s (64 irreducible k-points) to 6 s (336 irreducible k-points) on 4 vCPUs (AMD EPYC), summing to 14 s.", "Together these used 43 vCPU-minutes."]}}